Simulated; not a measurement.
{"formula": "SrYPt4Si4", "space_group": "P4mm", "property": "orbital make-up of the electronic states", "method": {"name": "r²SCAN, with Löwdin's projections of the states", "program": "our DFT code", "known_error": "In our tests on 61 crystals, our DFT code and VASP agreed within 0.05 eV on a centre and 1 point on a share nine times in ten, but another choice of orbitals often changes a share by 10 to 60% of itself, and typically moves a centre by 0.1 eV, or by 0.3 for an early metal's d and 0.7 for a metal's p."}, "notes": ["Our DFT code projects the states on free atoms' orbitals, made orthogonal by Löwdin's method, and our own script averages over energy, so counts and shares are approximate.", "A shell's centre is the mean energy of the middle 80% of its filled states, over all its element's atoms, and its marks are the means around their 10% and 90% points. Its count includes its share of the bonds, so a formally empty shell has one too.", "Energies are from the Fermi level, and states are counted down to −12 eV, or −17 for Y 4d and Si 3p. A shell may have gaps between its marks, so its centre is a mean and needn't be a level. Weight in a distant band can pull a mark far out, and the centre too.", "Densities of states are of both spins, and are converged to about 5%, except beside narrow peaks and in dips. Those at the Fermi level are averaged over about 0.1 eV, so beside a steep edge they take in its tail.", "The rest of the states lies in shells that aren't named, such as most elements' outer s, or in no orbital, as between the atoms. Most metals' empty p shells aren't projected on, so their neighbours' counts and shares take in part of that weight.", "The empty d shell of Sr is projected on for the shares, and not for the counts.", "The d shells of Sr and Y are wide enough to take in part of the neighbours' states, so their weight in the filled states and at the Fermi level can be too high.", "These states are calculated without spin–orbit coupling, which would split Pt 5d."], "structure": {"cell": {"a": 4.23, "c": 9.909}, "sites": [["Sr", "1a", 0, 0, 0], ["Y", "1b", 0.5, 0.5, 0.4893], ["Pt", "1a", 0, 0, 0.3745], ["Pt", "1b", 0.5, 0.5, 0.1283], ["Pt", "2c", 0.5, 0, 0.7404], ["Si", "1a", 0, 0, 0.6147], ["Si", "1b", 0.5, 0.5, 0.8731], ["Si", "2c", 0.5, 0, 0.2514]], "relaxed_in": "r²SCAN", "starting_structure": "a calculated one, made by putting other elements into a structure from the Materials Project or the Crystallography Open Database and relaxing it with the learned potential PET-OMat"}, "values": {"filled_shells": {"Y 4d": {"electrons_per_atom": 2.1, "centre_eV": -2.94, "lower_mark_eV": -8.3, "upper_mark_eV": -0.4}, "Pt 5d": {"electrons_per_atom": 9.0, "centre_eV": -4.41, "lower_mark_eV": -6.5, "upper_mark_eV": -2.2}, "Si 3p": {"electrons_per_atom": 2.9, "centre_eV": -4.11, "lower_mark_eV": -7.3, "upper_mark_eV": -0.7}}, "states_at_the_fermi_level_per_eV_per_atom": 0.41, "mean_states_per_eV_per_atom_in_ranges_from_the_fermi_level": {"−1.5 to 0 eV": 0.45, "−0.3 to 0 eV": 0.41, "0 to 0.3 eV": 0.42, "0 to 1.5 eV": 0.34}, "shares_at_the_fermi_level_percent": {"Si 3p": 35, "Pt 5d": 29, "Y 4d": 13, "Sr 4d": 11, "the rest": 12}, "states_at_the_fermi_level_per_eV_per_atom_of_its_element": {"Sr 4d": 0.47, "Y 4d": 0.54, "Pt 5d": 0.3, "Si 3p": 0.36}}, "ground_state": {"method": "r²SCAN", "program": "our DFT code", "energy_above_hull_meV_per_atom": 15, "magnetic_order": "none"}, "notes_on_the_results": {"notes": ["Within 1.5 eV of the Fermi level the density of states, per eV and atom and averaged over about 0.1 eV, is highest (0.52) at −0.45 eV. Within 1.5 eV of the Fermi level it is lowest (0.23) at the upper end of that range."]}, "run_times": {"this_property": ["Our DFT code, r²SCAN single point with density of states, 2 runs (10 atoms, 324 k-points, 1,792-point k-mesh for the density of states): 27 to 29 s each on 16 vCPUs (AMD EPYC).", "Of these, the runs added for the analysis of the shells (methods run: r²SCAN) used 7.2 vCPU-minutes.", "Of these, the runs added for the analysis of the Fermi level (methods run: r²SCAN) used 7.7 vCPU-minutes.", "A calculation may also rest on runs that weren't added for it."]}}